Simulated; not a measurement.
{"formula": "Ba3O", "space_group": "Cmme", "property": "a calculation that gave no result", "of": {"calculation": "small strains"}, "method": {"name": "small strains, for the crystal as relaxed in r²SCAN+rVV10", "program": "The DFT code for the ground state"}, "notes": ["The remaining notes are on the crystal's structure and ground state.", "r²SCAN+rVV10 can give a metal moments that are too large, or that the real one lacks, and can choose the wrong order."], "caution": "The crystal's structure or ground state is in some doubt; see the notes after the results.", "structure": {"cell": {"a": 6.363, "b": 20.355, "c": 6.657}, "sites": [["Ba", "4g", 0, 0.25, 0.2515], ["Ba", "8m", 0, 0.067, 0.7995], ["O", "4a", 0.25, 0, 0]], "relaxed_in": "r²SCAN+rVV10", "starting_structure": "a calculated one, made by putting other elements into a structure from the Materials Project or the Crystallography Open Database and relaxing it with the learned potential PET-OMat"}, "ground_state": {"method": "r²SCAN+rVV10", "program": "dft", "energy_above_hull_meV_per_atom": 37, "magnetic_order": "ferromagnetic", "kind_of_order_is_decided_in_this_method": false}, "notes_on_the_results": {"notes": ["A strained cell's electrons did not reach self-consistency.", "The remaining notes are on the crystal's structure and ground state.", "The magnetic order is undecided, since a rougher run with opposed spins, which are slight within the atomic spheres, ended near or below parallel spins and wasn't followed up."]}, "run_times": {"this_calculation": ["r²SCAN+rVV10 relaxation in a fixed cell for the elastic constants, with its SCF unconverged, 7 runs (8 atoms, 1,210 k-points, spin-polarised): 8.1 to 23 min each on 16 vCPUs (AMD EPYC), summing to 91 min."]}}